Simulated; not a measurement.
{"formula": "Sr2YMoO6", "space_group": "C2/m", "property": "a calculation that gave no result", "of": {"calculation": "magnetocrystalline anisotropy", "settings": {"functional": "r2SCAN", "self-consistent": false}}, "method": {"name": "magnetocrystalline anisotropy, for the crystal as relaxed in r²SCAN+U (U = 2.7 eV on Mo)", "program": "dft"}, "notes": ["The remaining notes are on the crystal's structure and ground state.", "The gap in r²SCAN+U may be too narrow, but a U on Mo or W can also open a gap in a crystal that is really a metal.", "r²SCAN+U can choose the wrong magnetic order, or give one to a crystal that really has none.", "A U can give moments to a compound with one d electron that really has none, as it does the metal SrVO₃, and VO₂, whose ions really pair."], "structure": {"cell": {"a": 9.956, "b": 5.865, "c": 5.883, "beta": 125.62}, "sites": [["Sr", "4i", 0.2477, 0, 0.7316], ["Y", "2a", 0, 0, 0], ["Mo", "2d", 0, 0.5, 0.5], ["O", "4i", 0.2726, 0, 0.1864], ["O", "8j", 0.049, 0.2604, 0.3128]], "relaxed_in": "r²SCAN+U (U = 2.7 eV on Mo)", "starting_structure": "a calculated one, made by putting other elements into a structure from the Materials Project or the Crystallography Open Database and relaxing it with the learned potential PET-OMat"}, "ground_state": {"method": "r²SCAN+U", "program": "dft", "energy_above_hull_meV_per_atom": 0, "magnetic_order": "antiferromagnetic"}, "notes_on_the_results": {"notes": ["The anisotropy is not settled, since second variation couldn't be solved, and self-consistent runs alone aren't made for an order of so low a symmetry. The finest k-mesh has 60 points, with a smearing of 0.05 eV."]}, "run_times": {"this_calculation": ["r²SCAN single point with force-theorem magnetic anisotropy, stopped by an error (20 atoms, 32 k-points, spin-polarised): 38 s on 16 vCPUs (AMD EPYC).", "r²SCAN single point, 2 runs (20 atoms, spin-polarised): 14 s (32 k-points) and 29 s (60 k-points) on 16 vCPUs (AMD EPYC).", "pymatgen, Ewald sums of magnetic dipoles: 1 s on 4 vCPUs (AMD EPYC).", "Together these used 22 vCPU-minutes."]}}